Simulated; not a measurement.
{"formula": "PaNpVO6", "space_group": "P-31c", "property": "relaxed structure and formation energy", "method": {"name": "r²SCAN+U (U = 1 eV on Np and 1 eV on V)", "program": "dft", "known_error": "On 18 oxides and halides of Np and Pu in our tests, each left out of the fit of its elements' energies, it missed measured formation enthalpies by 0.04 eV per atom on average, but, partly against estimated enthalpies, it put some halides 0.05 to 0.27 too low."}, "notes": ["A learned potential took the relaxation's first steps, and DFT finished it. No distortion of lower symmetry was looked for, except any that an order of spins or orbitals brings, so the crystal may be unstable against one.", "The values with spin–orbit coupling rest on a further run, with no atom moved and the spins started along c. All the others leave it out.", "The hull is built from a list of measured and predicted phases of these elements, in the same method. Most of those were relaxed by a learned potential and then loosely by DFT, which in a few left the potential's cell as it was.", "The energies of the metals with a U, and of O₂, F₂ and Cl₂, each have a shift that is fitted to measured formation enthalpies.", "The formation energy is relative to tetragonal Pa, Np's fitted energy, V's fitted energy and O₂'s fitted energy.", "Our list of phases has no other structure of this formula, so none was compared.", "Few compounds of Pa have been made, so a missing competing phase is likelier than usual.", "The moments on neptunium are the spins alone, without the orbital moment, which opposes the spin and is usually as large or larger. The real moments on neptunium, and their order, may be quite different, or they may vanish.", "Protactinium and neptunium have no stable isotopes, so this crystal is radioactive.", "The formation energy isn't corrected for spin–orbit coupling.", "In our tests on oxides, the gap in r²SCAN with a U missed measured ones by 0.5 eV on average, and was about as often too wide as too narrow.", "r²SCAN+U can choose the wrong magnetic order, or give one to a crystal that really has none."], "caution": "Some of these results are doubtful; see the notes after them.", "values": {"formation_energy_eV_per_atom": -3.362, "energy_above_hull_meV_per_atom": 115, "band_gap_eV": 0.93, "gap_is_direct": true, "least_direct_gap_eV": 0.93, "density_g_per_cm3": 8.25, "volume_Å3_per_atom": 13.75, "magnetic_order": "ferromagnetic", "kind_of_order_is_decided_in_this_method": true, "net_moment_μB_per_formula_unit": 5.0, "band_gap_with_spin_orbit_eV": 0.96, "dimensions_of_bonding": 3, "is_polar": false, "nearest_neighbours_Å": {"V–O": 2.03, "Pa–O": 2.18, "Np–O": 2.28}, "neighbours": {"Pa": "6 O at 2.18 Å [PaO₆ octahedron, angles 80 to 97°]", "Np": "6 O at 2.28 Å [NpO₆ octahedron]", "V": "6 O at 2.03 Å [VO₆ octahedron, angles 87 to 93°]", "O": "1 V at 2.03 Å, 1 Pa at 2.18 Å and 1 Np at 2.28 Å"}, "shortest_distances_of_other_pairs_Å": {"Pa–V": 3.14, "Pa–Np": 3.96, "Np–V": 3.96}, "lowest_mixture_of_other_formulas": [{"formula": "PaVO4", "space_group": "P2/c", "share_of_atoms": 0.667, "formation_energy_eV_per_atom": -3.384, "structure_is_from": "our own calculations"}, {"formula": "NpO2", "space_group": "Fm-3m", "share_of_atoms": 0.333, "formation_energy_eV_per_atom": -3.662, "structure_is_from": "the Materials Project"}], "energy_above_that_mixture_meV_per_atom": 115}, "structure": {"cell": {"a": 5.447, "c": 9.634}, "sites": [["Pa", "2c", "1/3", "2/3", 0.25], ["Np", "2b", 0, 0, 0], ["V", "2d", "2/3", "1/3", 0.25], ["O", "12i", 0.0214, 0.3535, 0.6354]], "relaxed_in": "r²SCAN+U (U = 1 eV on Np and 1 eV on V)", "before_relaxation": {"source": "a calculated one from the Alexandria database", "space_group": "P-31c", "cell": {"a": 5.481, "c": 9.644}, "sites": [["Pa", "2c", "1/3", "2/3", 0.25], ["Np", "2b", 0, 0, 0], ["V", "2d", "2/3", "1/3", 0.25], ["O", "12i", 0.0179, 0.348, 0.634]]}}, "notes_on_the_results": {"notes": ["Through its 6 O, Pa shares edges with 3 V, and corners with 6 Np. Through its 6 O, Np shares corners with 6 Pa and 6 V. Through its 6 O, V shares edges with 3 Pa, and corners with 6 Np.", "The gap depends on the magnetic order: on the k-points of the final runs in r²SCAN+U, an order with opposed spins at +8.4 meV per Np or V atom has a gap about 0.4 eV wider than the given order's.", "Occupations of the f and d shells' natural orbitals, out of 1 for each spin, with U = 1 eV on Np and 1 eV on V: Np, majority 0.99 × 3, 0.15 × 2, 0.13, 0.00 and minority 0.09 × 3, 0.03 × 3, 0.00; V, majority 0.95 × 2, 0.26 × 2, 0.14 and minority 0.22 × 2, 0.09, 0.08 × 2. These 5f orbitals are found without spin–orbit coupling, which would mix them, so the real states are combinations of them.", "The electrons with a U may settle in several states, and this is the lowest that a search found in this cell.", "The band gap is direct, at Γ. Both edges of the gap belong to the majority spin.", "Spin–orbit coupling changes the gap by at most a third, and on average narrows the direct gaps by under a third of the least one, so the bands are taken not to be inverted by it."]}, "run_times": {"relaxation_and_ground_state": ["The learned potential PET-OMat, first guess at the structure, which DFT may not use (18 atoms): 7 s on 4 vCPUs (Intel Xeon).", "r²SCAN+U single point, 13 runs (18 atoms): from 11 s (75 k-points, light settings) to 75 s (48 k-points, spin-polarised) on 4 vCPUs (AMD EPYC), summing to 6.3 min.", "r²SCAN+U single point, 7 runs (spin-polarised): from 38 s (18 atoms, 192 k-points) to 2.0 min (72 atoms, 24 k-points, light settings) on 16 vCPUs, summing to 8.4 min.", "r²SCAN+U search for the lowest filling of the orbitals, 2 runs (18 atoms, 12 k-points, spin-polarised, light settings): 11 to 20 s each on 4 vCPUs (AMD EPYC).", "r²SCAN+U relaxation, 2 runs (spin-polarised): 91 s (18 atoms, 75 k-points, 6 steps) and 4.6 min (36 atoms, 24 k-points, 7 steps) on 16 vCPUs (Intel Xeon).", "r²SCAN+U single point with band energies, 2 runs (18 atoms, 192 k-points, spin-polarised): 17 s (bands at 3 k-points) and 55 s (bands at 72 k-points) on 16 vCPUs.", "r²SCAN+U single point with band energies (18 atoms, 75 k-points, bands at 10 k-points, spin-polarised): 27 s on 4 vCPUs (AMD EPYC).", "r²SCAN+U+SOC single point with band energies, 2 runs (18 atoms, 75 k-points): 74 s (bands at 10 k-points) and 7.1 min (with a search for the band edges over many further k-points) on 16 vCPUs.", "Together these used 6.9 vCPU-hours."]}}